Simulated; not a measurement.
{"formula": "ThMo6S8", "space_group": "R-3", "property": "Bader charges", "method": {"name": "r²SCAN, with Bader's analysis of the density", "program": "our DFT code", "known_error": "In our tests on over 100 crystals, our DFT code's and VASP's mean charges of an element differed by 0.01 e in the median, and by about 0.3 e at most, in perchlorates, where our DFT code's match a calculation with all the electrons."}, "notes": ["Sites are numbered by element in the order of the structure's list, and are given only where an element's atoms differ by 0.05 e or more.", "A Bader charge is not an oxidation state: in a salt it's usually smaller, and in an alloy it also counts how the atoms share the space.", "Our own script averages the atoms' charges, and gives any maximum of the density on a bond between two like atoms of a non-metal or metalloid to those atoms.", "The values leave out spin–orbit coupling."], "structure": {"cell": {"a": 9.124, "c": 11.459}, "sites": [["Th", "3a", 0, 0, 0], ["Mo", "18f", 0.0175, 0.1754, 0.4041], ["S", "6c", 0, 0, 0.2417], ["S", "18f", 0.0027, 0.6231, 0.7488]], "relaxed_in": "r²SCAN", "starting_structure": "a calculated one from the Open Quantum Materials Database"}, "values": {"mean_charges_e": {"Th": 2.38, "Mo": 0.95, "S": -1.01}, "charges_of_unlike_sites_e": {"S1": -0.97, "S2": -1.03}, "mean_basin_volumes_Å3": {"Th": 21.2, "Mo": 13.3, "S": 21.8}}, "ground_state": {"method": "r²SCAN", "program": "our DFT code", "energy_above_hull_meV_per_atom": 0, "magnetic_order": "none"}, "notes_on_the_results": {"notes": ["The remaining notes are on the crystal's structure and ground state.", "At its size, the gap in r²SCAN is typically 20 to 40% too narrow, by our tests, and can be under half the real one."]}, "run_times": {"this_property": ["Our DFT code, r²SCAN single point with Bader charges (15 atoms, 128 k-points): 57 s on 4 vCPUs (Intel Xeon)."]}}